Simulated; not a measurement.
{"formula": "Cd8Te7Se", "space_group": "F-43m", "property": "band gap", "method": {"name": "HSE06, without phonons or spin–orbit coupling, but for the values that name the coupling", "program": "dft", "known_error": "In our tests on 150 semiconductors to which it gave 1 to 4 eV, HSE06 missed the measured gap by 0.3 eV on average, and was up to about 1 eV too narrow in ionic ones."}, "notes": ["Whether the gap is direct is left open, since the calculated cell is nearly 8 copies of a smaller one, whose bands it folds together.", "The change that spin–orbit coupling makes to the gap is from HSE06 made self-consistent with it.", "In our tests on 16 gaps under 4 eV, HSE06 with the coupling was 0.2 eV narrower than measured on average, and it can be 1 eV narrower in an ionic crystal."], "caution": "The crystal's structure or ground state is in some doubt; see the notes after the results.", "structure": {"cell": {"a": 12.931}, "sites": [["Cd", "16e", 0.1254, 0.1254, 0.1254], ["Cd", "16e", 0.6201, 0.6201, 0.6201], ["Te", "4a", 0, 0, 0], ["Te", "24g", 0.5011, 0.25, 0.25], ["Se", "4b", 0.5, 0.5, 0.5]], "relaxed_in": "r²SCAN+rVV10", "starting_structure": "an ordered model of a disordered alloy, made by putting other elements into a structure from the Materials Project or the Crystallography Open Database and relaxing it with the learned potential PET-OMat"}, "values": {"band_gap_eV": 1.39, "gap_type": null, "least_direct_gap_eV": null, "band_gap_with_spin_orbit_eV": 1.11}, "ground_state": {"method": "r²SCAN+rVV10", "program": "dft", "energy_above_hull_meV_per_atom": 7, "band_gap_eV": 0.98, "band_gap_with_spin_orbit_eV": 0.73, "magnetic_order": "none"}, "notes_on_the_results": {"notes": ["The remaining notes are on the crystal's structure and ground state.", "The ground state's band edges weren't searched for again with spin–orbit coupling, so its gap with that may be too wide."]}, "run_times": {"this_property": ["HSE06 single point with band energies (16 atoms, 3×3×3 k-mesh, bands at 1 k-point): 67 s on 16 vCPUs (AMD EPYC).", "HSE06 single point (16 atoms, 2×2×2 k-mesh): 14 s on 16 vCPUs (AMD EPYC).", "HSE06+SOC single point (16 atoms, 2×2×2 k-mesh): 61 s on 32 vCPUs (AMD EPYC).", "Together these used 54 vCPU-minutes."]}}